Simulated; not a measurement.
{"formula": "Ca3Ni2Pd6Pt", "space_group": "R-3m", "property": "magnetic ground state among collinear orders", "method": {"name": "r²SCAN", "program": "dft", "known_error": "On metals of V to Ni other than oxides and halides in our tests, it told rightly whether a magnet has a net moment or is an antiferromagnet in 82 of 96, made strong magnets' net moments 14% too large on average, and gave moments to 13 of 22 that have no magnetic order. Its competing phases and elements may have used any of our builds. Put on one zero, their energies agreed within 0.13 meV per atom in nine of ten, but about one magnetic run in fifty ended in another state."}, "notes": ["The moments are spins alone, and a site's is that within a sphere whose radius is about 0.4 of its atom's shortest bond.", "The values with spin–orbit coupling rest on a further run, with no atom moved and the spins started along c. All the others leave it out.", "Plain r²SCAN's moments in the antiferromagnetic metals that we tested were about right where the measured ones are large, but 1 to 2 μB too high where those are about 2 μB or less. Plain r²SCAN also gives moments, small or large, to many metals that have no magnetic order."], "caution": "Some of these results are doubtful; see the notes after them.", "structure": {"cell": {"a": 5.354, "c": 25.467}, "sites": [["Ca", "3a", 0, 0, 0], ["Ca", "6c", 0, 0, 0.1401], ["Ni", "6c", 0, 0, 0.3328], ["Pd", "18h", 0.166, 0.834, 0.2544], ["Pt", "3b", 0, 0, 0.5]], "relaxed_in": "r²SCAN", "starting_structure": "a calculated one from the Open Quantum Materials Database"}, "values": {"magnetic_order": "antiferromagnetic", "kind_of_order_is_decided_in_this_method": true, "net_moment_μB_per_formula_unit": 0.0, "site_moments_μB": {"Ni": [0.75, -0.75], "Pd": [0.12, -0.12]}, "with_spin_orbit": {"sizes_of_spin_moments_μB": {"Ni": 0.74}}, "without_it_on_the_same_k_points": {"sizes_of_spin_moments_μB": {"Ni": 0.76}}, "list_of_orders": [{"order": "the ground state's order (spins opposed in none of the Ni–Ni pairs at 3.09 Å and all at 8.51 Å)", "energy_meV_per_magnetic_atom": -11.4}, {"order": "parallel spins", "energy_meV_per_magnetic_atom": 0}, {"order": "spins opposed in 1/3 of the Ni–Ni pairs at 3.09 Å and all at 8.51 Å", "energy_meV_per_magnetic_atom": 23}, {"order": "spins opposed in all of the Ni–Ni pairs at 3.09 Å and all at 8.51 Å", "energy_meV_per_magnetic_atom": 26}]}, "ground_state": {"method": "r²SCAN", "program": "dft", "energy_above_hull_meV_per_atom": 68}, "notes_on_the_results": {"notes": ["By their coarse meshes of k-points, the list's energies can be several meV off.", "Spins are parallel out to 8.18 Å, and opposed in all of the Ni–Ni pairs at 8.51 Å and in all at 9.01 Å. The spins form alternating (001) layers, 8.5 Å apart.", "This is the lowest state found from nine collinear starts. The list's distances and energies, per Ni, are from rougher runs with fewer k-points, on the structure relaxed from parallel spins. With the full k-points, and relaxed only where that promised a gain, this state lies 9.6 meV per Ni below parallel spins. Relaxing this order promised next to no gain, so its structure is the one to which the parallel start relaxed. The list leaves out further states, from +32 up."]}}